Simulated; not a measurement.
{"formula": "Ba2UCd2As4", "space_group": "C2/m", "property": "plasma frequency and Fermi velocity", "method": {"name": "r²SCAN+rVV10", "program": "The DFT code and BoltzTraP2 26.3.1", "known_error": "In our tests on 28 metals, its plasma frequencies missed the measured ones by 13% in the median and were mostly too high, most of all in the magnets Fe and FeSn, at 1.7 and 2.6 times the measured."}, "notes": ["BoltzTraP2 interpolated the bands from 313 irreducible k-points. The sums over the Fermi surface are at 300 K, without spin–orbit coupling. The plasma frequency is Drude's, unscreened. All electrons are taken to have one mean free path λ, which isn't calculated. Correlations that make electrons heavier are left out.", "In reality an actinide's 5f bands are much changed by spin–orbit coupling and by correlation, which are left out, so these figures are only a rough guide wherever those bands reach the Fermi level.", "These are the figures of the magnetic order that is given, and can change much with that order.", "The remaining notes are on the crystal's structure and ground state.", "A partly filled 5f shell has several states in r²SCAN, and a calculation can end in one that is up to 0.1 eV per atom above the lowest, with another gap and another ranking of the magnetic orders. In our tests, r²SCAN's volumes for metals with moments on uranium ran from 4% too small to 7% too large.", "DFT can miss strong correlation in the 5f bands of uranium, so the real states at the Fermi level may be quite different.", "r²SCAN+rVV10 can give a metal moments that are too large, or that the real one lacks, and can choose the wrong order."], "caution": "Some of these results are doubtful; see the notes after them.", "structure": {"cell": {"a": 15.759, "b": 4.32, "c": 7.776, "beta": 109.88}, "sites": [["Ba", "4i", 0.1308, 0, 0.5707], ["U", "2a", 0, 0, 0], ["Cd", "4i", 0.3245, 0, 0.008], ["As", "4i", 0.2021, 0, 0.2081], ["As", "4i", 0.491, 0, 0.2457]], "relaxed_in": "r²SCAN+rVV10", "starting_structure": "a calculated one from the Alexandria database"}, "values": {"plasma_frequency_eV": 1.12, "rms_fermi_velocity_1e5_m_per_s": 2.58, "resistivity_times_mean_free_path_1e-16_ohm_m2": 109, "lowest_plasma_frequency_eV": 0.16, "highest_plasma_frequency_eV": 1.9, "resistivity_times_mean_free_path_along_best_axis_1e-16_ohm_m2": 38.6, "resistivity_times_mean_free_path_along_worst_axis_1e-16_ohm_m2": null}, "ground_state": {"method": "r²SCAN+rVV10", "program": "dft", "energy_above_hull_meV_per_atom": 0, "magnetic_order": "antiferromagnetic"}, "notes_on_the_results": {"notes": ["The plasma frequency is 1.90 eV along b, 0.35 at 5° from a and 0.16 at 5° from the normal to the ab plane, with a root mean square of 1.12. On their own k-mesh, these sums have 0.20 states per eV and atom at the Fermi level.", "The resistivity times λ is 38.6 × 10⁻¹⁶ Ω m² along b, 680 at 3° from a and 4800 at 3° from the normal to the ab plane, with a harmonic mean of 109. A product of over 999 isn't given as a value, since it is only rough, and the k-mesh's noise can make it far too low.", "A plasma frequency under 0.2 eV may be mostly the k-mesh's noise.", "Its free electrons move almost only along one direction. Such a metal often opens a gap by a Peierls distortion, which needs a larger cell or less symmetry than the relaxation allows.", "In this method it has few carriers, whose number rests on a slight overlap of the bands, so these figures are only rough.", "The remaining notes are on the crystal's structure and ground state.", "The ground state's moments on uranium are the spins alone, without the orbital moments that spin–orbit coupling brings. The real moments on uranium, and their order, may be quite different, and in many such metals they vanish."]}, "run_times": {"this_property": ["r²SCAN+rVV10 single point with band energies, 5 runs (18 atoms, 216 k-points, spin-polarised): from 89 s (bands at 56 k-points) to 8.0 min (bands at 320 k-points) on 16 vCPUs (Intel Xeon), summing to 25 min.", "BoltzTraP2, band interpolation and Boltzmann transport, 3 runs (18 atoms, 6 bands): from 2 s (56 irreducible k-points) to 3 s (313 irreducible k-points) on 4 vCPUs, summing to 7 s.", "Together these used 6.8 vCPU-hours."]}}